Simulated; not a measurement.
{"formula": "Ge2ON2", "space_group": "Cc", "property": "orbital make-up of the electronic states", "method": {"name": "r²SCAN, with Löwdin's projections of the states", "program": "our DFT code", "known_error": "In our tests on 61 crystals, our DFT code and VASP agreed within 0.05 eV on a centre and 1 point on a share nine times in ten, but another choice of orbitals often changes a share by 10 to 60% of itself, and typically moves a centre by 0.1 eV, or by 0.3 for an early metal's d and 0.7 for a metal's p."}, "notes": ["Our DFT code projects the states on free atoms' orbitals, made orthogonal by Löwdin's method, and our own script averages over energy, so counts and shares are approximate.", "A shell's centre is the mean energy of the middle 80% of its filled states, over all its element's atoms, and its marks are the means around their 10% and 90% points. Its count includes its share of the bonds, so a formally empty shell has one too.", "What a shell has below the lowest energy that is counted, as in the 2s bands of N, O and F, is left out, so its count can be short.", "Energies are from the valence-band top, and states are counted down to −12 eV, or −17 for Ge 4s. A shell may have gaps between its marks, so its centre is a mean and needn't be a level. Weight in a distant band can pull a mark far out, and the centre too.", "The shares of the highest filled and the lowest empty state are means over any states that are degenerate with them. Those within 0.3 eV can differ, since a flatter band nearby can outweigh that state.", "The rest of the states lies in shells that aren't named, such as most elements' outer s, or in no orbital, as between the atoms.", "The remaining notes are on the crystal's structure and ground state.", "The gap in r²SCAN is typically 20 to 30% too narrow, by our tests."], "caution": "The crystal's structure or ground state is in some doubt; see the notes after the results.", "values": {"filled_shells": {"Ge 4s": {"electrons_per_atom": 0.8, "centre_eV": -9.37, "lower_mark_eV": -15.9, "upper_mark_eV": -5.2}, "Ge 4p": {"electrons_per_atom": 1.1, "centre_eV": -4.28, "lower_mark_eV": -6.9, "upper_mark_eV": -1.9}, "O 2p": {"electrons_per_atom": 5.0, "centre_eV": -2.76, "lower_mark_eV": -6.5, "upper_mark_eV": -0.8}, "N 2p": {"electrons_per_atom": 4.4, "centre_eV": -2.86, "lower_mark_eV": -7.2, "upper_mark_eV": -0.3}}, "shares_within_0.3_eV_of_the_valence_band_top_percent": {"N 2p": 79, "O 2p": 16, "Ge 4p": 2, "the rest": 4}, "shares_within_0.3_eV_of_the_conduction_band_bottom_percent": {"Ge 4s": 51, "N 2p": 7, "O 2p": 5, "Ge 4p": 4, "the rest": 34}, "shares_of_the_highest_filled_state_percent": {"N 2p": 81, "O 2p": 14, "Ge 4p": 1, "the rest": 4}, "shares_of_the_lowest_empty_state_percent": {"Ge 4s": 54, "N 2p": 5, "O 2p": 4, "Ge 4p": 2, "the rest": 35}}, "structure": {"cell": {"a": 5.35, "b": 9.717, "c": 5.313, "beta": 108.59}, "sites": [["Ge", "4a", 0, 0.0834, 0], ["Ge", "4a", 0.009, 0.2428, 0.5045], ["O", "4a", 0.1577, 0.3762, 0.379], ["N", "4a", 0.0721, 0.0784, 0.3601], ["N", "4a", 0.1512, 0.2243, 0.8689]], "relaxed_in": "r²SCAN", "starting_structure": "a calculated one from the Alexandria database"}, "ground_state": {"method": "r²SCAN", "program": "our DFT code", "energy_above_hull_meV_per_atom": 73, "magnetic_order": "none"}, "notes_on_the_results": {"notes": ["The remaining notes are on the crystal's structure and ground state.", "Another structure of this formula, a measured one (COD 1001224) in space group Cmc2_1, lies 69 meV per atom below the crystal."]}, "run_times": {"this_property": ["Our DFT code, r²SCAN single point with density of states (10 atoms, 180 k-points, 1,859-point k-mesh for the density of states): 62 s on 16 vCPUs (Intel Xeon)."]}}